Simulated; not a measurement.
{"fragment": "H2O", "formula": "H2O", "covered_by": "F*, 14 in the cell, or 13.6 a nm²", "face": "Ir(111)", "about": "Part of a network of reactions for the thermal atomic layer deposition of Ir on itself. The slab was cut from the crystal at rev-vdW-DF2's lattice (a = 3.859 Å), and is 11.1 Å thick, with its lowest 67% of atoms held. In rev-vdW-DF2's tests of this slab with Cl, CO and an adatom, a finer k-mesh than the energies' moved an energy of adsorption by up to 0.02 eV (1.0%), a wider cell (where the site was the same) by 0.05 eV (2.3%), and more held layers by 0.06 eV (2.9%), where the percentages are of those energies' mean size.", "method": "Plane-wave PAW DFT in our DFT code. rev-vdW-DF2 made the structures and vibrations, from starts that learned potentials proposed, and r²SCAN+rVV10, optB88-vdW and RPBE are single points on those structures. optB88-vdW is close kin to rev-vdW-DF2, so their agreement shows little. RPBE has no dispersion, so it binds large fragments too weakly, to the slab and to each other. A star marks what is adsorbed. Energies are electronic, with no zero-point energy unless they say so. PET-MAD ran with D3 dispersion. The slab is Ir96, with its lowest 64 atoms held, in a cell of 1.03 nm² by 27.5 Å, with a dipole correction. Its k-mesh is 2×2 shifted for structures and 3×3 shifted for energies, which are extrapolated from a Gaussian smearing of 0.2 eV. Each energy had a search for lower electronic states. rev-vdW-DF2's also tested for a magnet, and the other methods have spin only where it found one. In a bond or a structure the slab's atoms are marked (s) and the layer's (l), and z is from the slab's highest atom under the layer alone. Atoms count as bonded within 1.22 times the sum of their covalent radii plus 0.1 Å, and hollows of different stacking aren't told apart. Wavenumbers are with the slab held still, so by the reduced mass the stretch of a bond to one of its atoms is too low, by up to about half where that atom is much the lighter. The layer is held still too, so the stretch of a heavy atom's bond to one of its light atoms can be several times too low. The layer's copies are spectators, and whatever the equation names is added to them. Every structure has that same count, which stay whole on the slab but are arranged anew, and its energy is taken against the layer alone, as its own search arranged it, which needn't be the lowest way. What is added can squeeze the spectators into the rest of a small cell, which can cost more than on a wide face at this coverage. Only a metal atom that is added, bare or in a complex, may bond to spectators, and not if one of its ligands is their like. Any other bond to one counts as another species, and so as another step. Whether such a layer would form, or last at a process's temperature, isn't tested here.", "the_layer_alone_in_rev-vdW-DF2": {"copies_by_their_bonds": {"F to 1 Ir": 14}}, "known_errors": ["Against 9 binding energies of H, O and small molecules on Ru, Rh and Ir, derived from measurements, the mean absolute error was 0.33 eV (29% of the mean size) in rev-vdW-DF2, 0.49 (43%) in r²SCAN+rVV10, 0.33 (29%) in optB88-vdW and 0.29 (25%) in RPBE. In rev-vdW-DF2, all of them were too strong. RPBE's error is mostly that of NH₃ and two alkanes, which it binds too weakly or not at all. In rev-vdW-DF2, 7 differences between them of over 0.2 eV (0.61 on average) were 25% off, and 100% had the right sign. So rev-vdW-DF2 missed our pass mark (0.2 eV and 25%, with differences under 50% off and 85% right in sign). Trends between faces are barely tested. No measured case had a halogen, a precursor or a large ligand, or was on Mo or a compound.", "That check is of clean faces. Among spectators only two values were checked, water's binding among O on Ru and CO's barrier to burning among O on Rh (with 0.44 of a layer, against the measured 0.5), and the mean absolute error was 0.18 eV (20% of the mean size) in rev-vdW-DF2, 0.33 (37%) in r²SCAN+rVV10, 0.18 (21%) in optB88-vdW and 0.27 (30%) in RPBE. These are too few for a pass.", "A lower arrangement may exist. A fragment that is no step's reactant has seldom had such a start.", "Of 161 random states and tops on covered faces, a search twice as long from another seed found one lower by over 0.1 eV for 29 (18%), by 1.12 eV at most, and only a higher one for 25. It found one for 1 of the 2 that had none.", "In 14 random cases with no spin in the narrower cells, VASP's r²SCAN+rVV10 gave the saddles' heights over their two ends within 0.008 eV of this program's on average (1.0% of their mean size), and 0.04 eV at worst."], "search": "The learned potential PET-MAD relaxed 72 starts, and then 32 changes to the lowest. Another learned potential relaxed the lowest again. DFT relaxed 3 of the proposed structures.", "reaction": "H2O(g) → H2O*", "its_energy_eV": {"covered": {"rev-vdW-DF2": -1.99, "r²SCAN+rVV10": -2.32, "optB88-vdW": -2.0, "RPBE": -1.21, "range": "1.11 eV, 59% of their mean size (0.33 eV without RPBE)", "signs": "agree"}, "clean": {"rev-vdW-DF2": -0.53, "r²SCAN+rVV10": -0.7, "optB88-vdW": -0.52, "RPBE": -0.08}}, "rise_from_the_clean_face_eV": {"rev-vdW-DF2": -1.46, "r²SCAN+rVV10": -1.62, "optB88-vdW": -1.48, "RPBE": -1.13, "range": "0.49 eV, 34% of their mean size (0.16 eV without RPBE)", "signs": "agree"}, "in_rev-vdW-DF2": {"bonded": "O to 1 Ir", "bonded_on_the_clean_face": "O to 1 Ir", "bonds_to_the_slab_Å": {"O1–Ir(s)": [2.08]}, "own_bonds_Å": {"O1–H2": 1.0, "O1–H3": 1.0}, "bader_charge_e": 0.26, "bader_charges_e": {"O1": -1.03, "H2": 0.65, "H3": 0.65}, "work_function_eV": {"the_layer_alone": 8.56, "with_it": 8.09}, "wavenumbers_cm-1": "231 240 426 450 852 988 1508 3148 3202", "to_the_nearest_spectators_Å": ["H3–F(l) 1.70", "H2–F(l) 1.71", "O1–F(l) 2.73"], "structure_Å": "O1 0.00 0.00 2.06; H2 0.46 -0.84 2.36; H3 -0.96 -0.03 2.35; Ir(s) 0.03 0.05 -0.01; F(l) -2.61 0.05 1.92; F(l) 1.35 -2.24 1.93; F(l) -1.36 -2.36 1.90"}, "run_times": ["a search for a fragment's layers with the learned potential PET-MAD (118 atoms): 2,085 s on 16 vCPUs (AMD EPYC).", "anneals by molecular dynamics, and relaxations with a learned potential, and not DFT (110 atoms): 94 s on one shared H100.", "relaxations with a learned potential, and not DFT, 2 runs (110 to 113 atoms): 1 s each on one shared H100.", "rev-vdW-DF2 relaxation of a slab in our DFT code, 7 runs (110 to 113 atoms): 66 to 137 s each on 16 vCPUs (AMD EPYC, Intel Xeon).", "rev-vdW-DF2 single point on a slab in our DFT code, with a search for lower electronic states, 3 runs (110 to 113 atoms): 64 to 620 s each on 16 vCPUs (AMD EPYC).", "a search for a fragment's poses with the learned potential PET-MAD (99 atoms): 118 s on 16 vCPUs (AMD EPYC).", "a search for a fragment's poses among spectators with the learned potential PET-MAD (113 atoms): 610 s on 16 vCPUs (Intel Xeon).", "r²SCAN+rVV10 single point on a slab in our DFT code, with a search for lower electronic states, 2 runs (110 to 113 atoms): 301 to 309 s each on 16 vCPUs (AMD EPYC).", "optB88-vdW single point on a slab in our DFT code, with a search for lower electronic states, 2 runs (110 to 113 atoms): 61 to 180 s each on 16 vCPUs (AMD EPYC, Intel Xeon).", "RPBE single point on a slab in our DFT code, with a search for lower electronic states, 2 runs (110 to 113 atoms): 54 to 199 s each on 16 vCPUs (AMD EPYC, Intel Xeon).", "rev-vdW-DF2 force constants of an adsorbate by finite differences in our DFT code (113 atoms): 574 s on 16 vCPUs (AMD EPYC)."]}